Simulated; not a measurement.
{"formula": "Mg5InSn4", "space_group": "P4/mmm", "property": "relaxed structure and formation energy", "method": {"name": "r²SCAN", "program": "dft", "known_error": "On alloys and other crystals with few anions or none in our tests, it missed measured formation enthalpies by 0.05 eV per atom and volumes by 1.5% on average. Its competing phases and elements may have used any of our builds. Put on one zero, their energies agreed within 0.13 meV per atom in nine of ten, but about one magnetic run in fifty ended in another state."}, "notes": ["A learned potential took the relaxation's first steps, and DFT finished it. No distortion of lower symmetry was looked for, except any that an order of spins or orbitals brings, so the crystal may be unstable against one.", "The values with spin–orbit coupling rest on a further run, with no atom moved. All the others leave it out.", "The hull is built from a list of measured and predicted phases of these elements, in the same method. Most of those were relaxed by a learned potential and then loosely by DFT, which in a few left the potential's cell as it was.", "The states at the Fermi level are averaged over about 0.1 eV.", "A label such as Mg1 counts that element's sites, in the structure's order.", "The formation energy is relative to hcp Mg, tetragonal In and grey Sn.", "Our list of phases has no other structure of this formula, so none was compared.", "r²SCAN puts grey tin, the reference for Sn, about 0.1 eV per atom too far below white tin, the metal (against the real difference in Mehl et al., arXiv:2010.07168). So a metal's formation energy can be about 0.1 eV too high for each Sn atom, as our fit to measured intermetallics also finds, with a wide scatter. That changes its energy above the hull only where elemental Sn is a competing phase."], "caution": "Some of these results are doubtful; see the notes after them.", "structure": {"cell": {"a": 3.729, "c": 16.964}, "sites": [["Mg", "1a", 0, 0, 0], ["Mg", "2g", 0, 0, 0.2015], ["Mg", "2g", 0, 0, 0.4006], ["In", "1d", 0.5, 0.5, 0.5], ["Sn", "2h", 0.5, 0.5, 0.1003], ["Sn", "2h", 0.5, 0.5, 0.3016]], "relaxed_in": "r²SCAN", "before_relaxation": {"source": "a calculated one from the Alexandria database", "space_group": "P4/mmm", "cell": {"a": 3.728, "c": 17.357}, "sites": [["Mg", "1a", 0, 0, 0], ["Mg", "2g", 0, 0, 0.2008], ["Mg", "2g", 0, 0, 0.4018], ["In", "1d", 0.5, 0.5, 0.5], ["Sn", "2h", 0.5, 0.5, 0.1002], ["Sn", "2h", 0.5, 0.5, 0.3002]]}}, "values": {"formation_energy_eV_per_atom": -0.051, "energy_above_hull_meV_per_atom": 144, "cohesive_energy_eV_per_atom": 2.45, "band_gap_eV": 0.0, "states_at_fermi_level_per_eV_per_atom": 0.42, "unenhanced_sommerfeld_coefficient_mJ_per_K2_per_mol_of_atoms": 0.99, "density_g_per_cm3": 5.01, "volume_Å3_per_atom": 23.59, "magnetic_order": "none", "formation_energy_with_spin_orbit_eV_per_atom": -0.051, "band_gap_with_spin_orbit_eV": 0.0, "states_at_fermi_level_with_spin_orbit_per_eV_per_atom": 0.42, "dimensions_of_bonding": 3, "is_polar": false, "nearest_neighbours_Å": {"Mg–In": 3.13, "Mg–Sn": 3.13}, "neighbours": {"Mg1": "8 Sn at 3.14 Å and 2 Mg at 3.42 Å", "Mg2": "8 Sn (4 at 3.14 and 4 at 3.15 Å) and 2 Mg at 3.38 and 3.42 Å", "Mg3": "4 Sn at 3.13 Å, 4 In at 3.13 Å and 2 Mg at 3.37 and 3.38 Å", "In": "8 Mg at 3.13 Å and 2 Sn at 3.37 Å", "Sn1": "8 Mg (4 at 3.14 and 4 at 3.15 Å) and 2 Sn at 3.40 and 3.41 Å", "Sn2": "8 Mg (4 at 3.13 and 4 at 3.14 Å), 1 In at 3.37 Å and 1 Sn at 3.41 Å"}, "shortest_distances_of_other_pairs_Å": {"In–In": 3.73}, "lowest_mixture_of_other_formulas": [{"formula": "Mg2Sn", "space_group": "Fm-3m", "share_of_atoms": 0.75, "formation_energy_eV_per_atom": -0.26, "structure_is_from": "the Materials Project"}, {"formula": "Sn", "share_of_atoms": 0.15}, {"formula": "In", "share_of_atoms": 0.1}], "energy_above_that_mixture_meV_per_atom": 144}, "notes_on_the_results": {"notes": ["In a separate calculation of its elastic constants at 0 K, a strain lowered the structure's energy, so it came out mechanically unstable. These values are for it undistorted.", "No moments survive from a start with parallel spins."]}, "run_times": {"relaxation_and_ground_state": ["The learned potential PET-MAD, first guess at the structure, which DFT may not use (10 atoms): 10 s on 4 vCPUs (AMD EPYC).", "r²SCAN single point, 4 runs (10 atoms): from 9 s (196 k-points, light settings) to 16 s (507 k-points) on 4 vCPUs (AMD EPYC), summing to 51 s.", "r²SCAN relaxation (10 atoms, 196 k-points, 11 steps): 14 s on 16 vCPUs (AMD EPYC).", "r²SCAN single point with band energies (10 atoms, 256 k-points, bands at 124 k-points): 9 s on 16 vCPUs (AMD EPYC).", "r²SCAN single point with density of states (10 atoms, 98 k-points, 784-point k-mesh for the density of states): 21 s on 4 vCPUs (Intel Xeon).", "r²SCAN+SOC single point with density of states (10 atoms, 98 k-points, 784-point k-mesh for the density of states): 23 s on 16 vCPUs (AMD EPYC).", "Together these used 18 vCPU-minutes."]}}